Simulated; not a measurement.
{"formula": "NaTlMgBr4", "space_group": "P2_1/m", "property": "orbital make-up of the electronic states", "method": {"name": "r²SCAN+rVV10, with Löwdin's projections of the states", "program": "our DFT code", "known_error": "In our tests on 61 crystals, our DFT code and VASP agreed within 0.05 eV on a centre and 1 point on a share nine times in ten, but another choice of orbitals often changes a share by 10 to 60% of itself, and typically moves a centre by 0.1 eV, or by 0.3 for an early metal's d and 0.7 for a metal's p."}, "notes": ["Our DFT code projects the states on free atoms' orbitals, made orthogonal by Löwdin's method, and our own script averages over energy, so counts and shares are approximate.", "A shell's centre is the mean energy of the middle 80% of its filled states, over all its element's atoms, and its marks are the means around their 10% and 90% points. Its count includes its share of the bonds, so a formally empty shell has one too.", "Energies are from the valence-band top, and states are counted down to −17 eV. A shell may have gaps between its marks, so its centre is a mean and needn't be a level. Weight in a distant band can pull a mark far out, and the centre too.", "The shares of the highest filled and the lowest empty state are means over any states that are degenerate with them. Those within 0.3 eV can differ, since a flatter band nearby can outweigh that state.", "The rest of the states lies in shells that aren't named, such as most elements' outer s, or in no orbital, as between the atoms. Most metals' empty p shells aren't projected on, so their neighbours' counts and shares take in part of that weight.", "These states are calculated without spin–orbit coupling, which would split Br 4p and Tl 6p.", "The remaining notes are on the crystal's structure and ground state.", "Without spin–orbit coupling, the gap in r²SCAN+rVV10 of a halide of Tl or Pb is typically about 10% too narrow.", "With spin–orbit coupling a gap in r²SCAN+rVV10 is usually too narrow, so it needn't be nearer the real one than the gap without."], "values": {"filled_shells": {"Tl 6s": {"electrons_per_atom": 2.0, "centre_eV": -3.23, "lower_mark_eV": -4.3, "upper_mark_eV": -0.4}, "Tl 6p": {"electrons_per_atom": 0.8, "centre_eV": null, "lower_mark_eV": null, "upper_mark_eV": -1.1}, "Br 4p": {"electrons_per_atom": 5.6, "centre_eV": -1.37, "lower_mark_eV": -2.7, "upper_mark_eV": -0.5}}, "shares_within_0.3_eV_of_the_valence_band_top_percent": {"Br 4p": 79, "Tl 6s": 19, "the rest": 1}, "shares_within_0.3_eV_of_the_conduction_band_bottom_percent": {"Tl 6p": 72, "Br 4p": 8, "the rest": 20}, "shares_of_the_highest_filled_state_percent": {"Br 4p": 76, "Tl 6s": 23, "the rest": 1}, "shares_of_the_lowest_empty_state_percent": {"Tl 6p": 76, "Br 4p": 9, "the rest": 15}}, "structure": {"cell": {"a": 7.082, "b": 7.33, "c": 8.752, "beta": 107.07}, "sites": [["Na", "2e", 0.2253, 0.25, 0.0609], ["Tl", "2e", 0.2292, 0.25, 0.5534], ["Mg", "2e", 0.766, 0.25, 0.1777], ["Br", "2e", 0.5386, 0.25, 0.9038], ["Br", "2e", 0.5778, 0.25, 0.3747], ["Br", "4f", -0.0082, 0.4939, 0.7751]], "relaxed_in": "r²SCAN+rVV10", "starting_structure": "a calculated one from the Alexandria database"}, "ground_state": {"method": "r²SCAN+rVV10", "program": "our DFT code", "energy_above_hull_meV_per_atom": 76, "magnetic_order": "none"}, "notes_on_the_results": {"notes": ["Part of Tl 6p lies far down, among the s bands, which pull its lower mark down to −13.7 eV, and can pull its centre too, which comes out at −4.06 eV, so neither is given as a value."]}, "run_times": {"this_property": ["Our DFT code, r²SCAN+rVV10 single point with density of states (14 atoms, 48 k-points, 448-point k-mesh for the density of states): 73 s on 16 vCPUs (Intel Xeon)."]}}